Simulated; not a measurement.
{"formula": "CrHfN2", "space_group": "R-3m", "property": "relaxed structure and formation energy", "method": {"name": "r²SCAN", "program": "dft", "known_error": "On magnetic metals in our tests, it missed measured formation enthalpies by 0.08 eV per atom and volumes by 2% on average. Its competing phases and elements may have used any of our builds. Put on one zero, their energies agreed within 0.13 meV per atom in nine of ten, but about one magnetic run in fifty ended in another state."}, "notes": ["A learned potential took the relaxation's first steps, and DFT finished it. No distortion of lower symmetry was looked for, except any that an order of spins or orbitals brings, so the crystal may be unstable against one.", "The values with spin–orbit coupling rest on a further run, with no atom moved and the spins started along c. All the others leave it out.", "The hull is built from a list of measured and predicted phases of these elements, in the same method. Most of those were relaxed by a learned potential and then loosely by DFT, which in a few left the potential's cell as it was.", "In our tests the cohesive energies of 22 transition metals missed by 0.4 eV per atom on average, and a compound carries its elements' errors in proportion.", "The states at the Fermi level are averaged over about 0.1 eV.", "Our list of phases has no other structure of this formula, so none was compared.", "r²SCAN can give a metal moments that are too large, or that the real one lacks, and can choose the wrong order.", "r²SCAN puts the magnetic metals Cr, Fe and Co too low in energy beside many of their compounds, so this crystal's energy above the hull may be too high."], "values": {"formation_energy_eV_per_atom": -1.326, "energy_above_hull_meV_per_atom": 65, "cohesive_energy_eV_per_atom": 6.18, "band_gap_eV": 0.0, "states_at_fermi_level_per_eV_per_atom": 0.22, "unenhanced_sommerfeld_coefficient_mJ_per_K2_per_mol_of_atoms": 0.51, "density_g_per_cm3": 10.52, "volume_Å3_per_atom": 10.2, "magnetic_order": "ferromagnetic", "kind_of_order_is_decided_in_this_method": true, "net_moment_μB_per_formula_unit": 2.06, "formation_energy_with_spin_orbit_eV_per_atom": -1.324, "band_gap_with_spin_orbit_eV": 0.0, "states_at_fermi_level_with_spin_orbit_per_eV_per_atom": 0.22, "dimensions_of_bonding": 3, "is_polar": false, "nearest_neighbours_Å": {"Cr–N": 2.13, "Hf–N": 2.21}, "neighbours": {"Cr": "6 N at 2.13 Å and 6 Hf at 3.01 Å [CrN₆ octahedron, angles 85 to 95°]", "Hf": "6 N at 2.21 Å, 6 Cr at 3.01 Å and 6 Hf at 3.13 Å [HfN₆ octahedron]", "N": "3 Cr at 2.13 Å and 3 Hf at 2.21 Å"}, "shortest_distances_of_other_pairs_Å": {"Cr–Cr": 3.13}, "lowest_mixture_of_other_formulas": [{"formula": "Hf7N8", "space_group": "P-1", "share_of_atoms": 0.536, "formation_energy_eV_per_atom": -1.907, "structure_is_from": "OQMD"}, {"formula": "CrN", "space_group": "Fm-3m", "share_of_atoms": 0.429, "formation_energy_eV_per_atom": -0.862, "structure_is_from": "the Materials Project"}, {"formula": "Cr", "share_of_atoms": 0.036}], "energy_above_that_mixture_meV_per_atom": 65}, "structure": {"cell": {"a": 3.131, "c": 14.413}, "sites": [["Cr", "3a", 0, 0, 0], ["Hf", "3b", 0, 0, 0.5], ["N", "6c", 0, 0, 0.2551]], "relaxed_in": "r²SCAN", "before_relaxation": {"source": "a calculated one from the Alexandria database", "space_group": "R-3m", "cell": {"a": 3.152, "c": 14.266}, "sites": [["Cr", "3a", 0, 0, 0], ["Hf", "3b", 0, 0, 0.5], ["N", "6c", 0, 0, 0.2552]]}}, "notes_on_the_results": {"notes": ["Through its 6 N, Cr shares edges with 6 Cr and 6 Hf, and corners with 6 Hf. Through its 6 N, Hf shares edges with 6 Cr and 6 Hf, and corners with 6 Cr.", "The formation energy is relative to antiferromagnetic bcc Cr, hcp Hf and N₂ molecules.", "Its electrons could fill whole bands, but these overlap the next by at least 1.55 eV."]}, "run_times": {"relaxation_and_ground_state": ["The learned potential PET-OMat, first guess at the structure, which DFT may not use (4 atoms): 9 s on 4 vCPUs (Intel Xeon).", "r²SCAN single point, 12 runs: from 5 s (4 atoms, 864 k-points, light settings) to 21 s (8 atoms, 1,024 k-points, spin-polarised) on 4 vCPUs, summing to 2.2 min.", "r²SCAN single point, 6 runs (spin-polarised): from 7 s (8 atoms, 432 k-points, light settings) to 28 s (16 atoms, 1,323 k-points) on 16 vCPUs (AMD EPYC), summing to 86 s.", "r²SCAN relaxation, 6 runs (spin-polarised): from 8 s (4 atoms, 1,323 k-points, 6 steps) to 15 s (16 atoms, 289 k-points, 5 steps) on 16 vCPUs (AMD EPYC), summing to 69 s.", "r²SCAN single point with band energies (4 atoms, 5,292 k-points, bands at 522 k-points, spin-polarised): 13 s on 16 vCPUs (Intel Xeon).", "r²SCAN single point with density of states (4 atoms, 4,000 k-points, spin-polarised): 14 s on 16 vCPUs (Intel Xeon).", "r²SCAN+SOC single point with density of states (4 atoms, 4,000 k-points): 24 s on 16 vCPUs (AMD EPYC).", "Together these used 65 vCPU-minutes."]}}